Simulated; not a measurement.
{"formula": "La4Ni3O10", "space_group": "Cmce", "property": "the elastic constants, and the bulk, shear and Young's moduli, in a hybrid", "method": {"name": "small strains in a hybrid, starting from the crystal as relaxed in r²SCAN0", "program": "dft", "run_in": "r²SCAN0", "as_run": ["There are no elastic constants in r²SCAN0. A strained cell's energy doesn't fit a stress that is linear in the strain, as happens near an instability. That was in r²SCAN at r²SCAN0's lattice, where the cells are first relaxed, so none was run in r²SCAN0."], "in_general": "The crystal is strained slightly along each independent direction, in the hybrid that relaxed it and its own magnetic order. Each cell's atoms are relaxed on a coarse k-mesh, and r²SCAN's change of stress on a fine one corrects for that, except in a magnetic or correlated insulator, or where a strain nearly closes r²SCAN's gap. The moduli are Hill's means at 0 K. The DFT code relaxes the crystal and each strained cell's atoms, and gives the stresses. Our own scripts combine them and fit the constants."}, "values": {"bulk_modulus_in_GPa": null, "shear_modulus_in_GPa": null, "Young's_modulus_in_GPa": null}, "structure": {"cell": {"a": 5.396, "b": 27.802, "c": 5.478}, "sites": [["La", "8f", 0, 0.0676, 0.4984], ["La", "8f", 0, 0.1987, 0.4895], ["Ni", "4a", 0, 0, 0], ["Ni", "8f", 0, 0.1383, 0.9981], ["O", "8e", 0.25, 0.0097, 0.25], ["O", "8e", 0.25, 0.1325, 0.25], ["O", "8e", 0.25, 0.3548, 0.25], ["O", "8f", 0, 0.0659, 0.9392], ["O", "8f", 0, 0.2166, 0.0424]], "relaxed_in": "r²SCAN0", "starting_structure": "a measured one from the Crystallography Open Database"}, "notes_on_the_results": {"notes": ["There are no elastic constants in r²SCAN0. A strained cell's energy doesn't fit a stress that is linear in the strain, as happens near an instability. That was in r²SCAN at r²SCAN0's lattice, where the cells are first relaxed, so none was run in r²SCAN0."]}, "run_times": {"this_calculation": ["r²SCAN relaxation in a fixed cell for the elastic constants, 7 runs (34 atoms, 9×9×9 k-mesh, spin-polarised): from 19 min (9 steps) to 1.8 h (11 steps) on 16 vCPUs, summing to 7.1 h."]}}